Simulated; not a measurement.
{"formula": "Ba4Au3Ge20", "space_group": "Pm-3n", "property": "cell", "units": {"volume": "Å³ per atom", "a": "Å"}, "notes": ["A calculated cell leaves out zero-point and thermal expansion, unless its method names them.", "The starting structure is a calculated one from the Materials Project, with 54 atoms in the primitive cell.", "A method without structure_from relaxed the crystal itself. Its time sums all of its runs on this crystal, with any search of magnetic orders. A method with structure_from starts from that ground state, whose runs its time leaves out, and so does one with relaxed_again_from, which then relaxes the crystal by its own method. Runs on elements and free atoms, which many crystals share, are mostly left out too. Machines differ, so like runs' times can differ severalfold. K-points are counted before symmetry."], "calculated": {"the local density approximation": [{"method": "LDA", "program": "our DFT code", "values": {"volume": 22.5, "a": 10.671}, "vCPU_hours": 1.0, "longest_run": "Our DFT code, LDA relaxation (54 atoms, 32 k-points, 5 steps): 58 s on 16 vCPUs (AMD EPYC)"}], "GGAs": [{"method": "AM05", "program": "VASP 6.6.1", "values": {"volume": 23.27, "a": 10.791}}, {"method": "BLYP", "program": "our DFT code", "values": {"volume": 26.34, "a": 11.246}, "vCPU_hours": 0.81, "longest_run": "Our DFT code, BLYP single point with band energies (54 atoms, 32 k-points, bands at 19 k-points): 47 s on 16 vCPUs (Intel Xeon)"}, {"method": "PBE", "program": "our DFT code", "values": {"volume": 24.43, "a": 10.967}, "vCPU_hours": 1.0, "longest_run": "Our DFT code, PBE single point with band energies (54 atoms, 54 k-points, bands at 19 k-points): 50 s on 16 vCPUs (Intel Xeon)"}, {"method": "PBEsol", "program": "our DFT code", "values": {"volume": 23.19, "a": 10.779}, "vCPU_hours": 0.96, "longest_run": "Our DFT code, PBEsol single point with band energies (54 atoms, 54 k-points, bands at 19 k-points): 44 s on 16 vCPUs (Intel Xeon)"}, {"method": "revPBE", "program": "our DFT code", "values": {"volume": 25.0, "a": 11.053}, "vCPU_hours": 1.2, "longest_run": "Our DFT code, revPBE relaxation (54 atoms, 32 k-points, 5 steps): 60 s on 16 vCPUs (AMD EPYC)"}, {"method": "RPBE", "program": "our DFT code", "values": {"volume": 25.23, "a": 11.086}, "vCPU_hours": 1.0, "longest_run": "Our DFT code, RPBE single point (54 atoms, 3×3×3 k-mesh, spin-polarised): 57 s on 16 vCPUs (Intel Xeon)"}], "GGAs with dispersion forces": [{"method": "BEEF-vdW", "program": "VASP 6.6.1", "values": {"volume": 25.04, "a": 11.058}}, {"method": "optB86b-vdW", "program": "VASP 6.6.1", "values": {"volume": 23.82, "a": 10.875}}, {"method": "optB88-vdW", "program": "VASP 6.6.1", "values": {"volume": 24.13, "a": 10.923}}, {"method": "PBE+D3", "program": "our DFT code", "values": {"volume": 23.52, "a": 10.83}, "vCPU_hours": 1.1, "longest_run": "Our DFT code, PBE+D3 single point (54 atoms, 5×5×5 k-mesh): 70 s on 16 vCPUs (Intel Xeon)"}, {"method": "rev-vdW-DF2", "program": "VASP 6.6.1", "values": {"volume": 23.89, "a": 10.886}}, {"method": "revPBE+D3", "program": "our DFT code", "values": {"volume": 23.32, "a": 10.799}, "vCPU_hours": 0.88, "longest_run": "Our DFT code, revPBE+D3 single point with band energies (54 atoms, 54 k-points, bands at 19 k-points): 51 s on 16 vCPUs (Intel Xeon)"}, {"method": "rVV10", "program": "VASP 6.6.1", "values": {"volume": 25.05, "a": 11.06}}, {"method": "vdW-DF-cx", "program": "VASP 6.6.1", "values": {"volume": 23.42, "a": 10.815}}, {"method": "vdW-DF2", "program": "VASP 6.6.1", "values": {"volume": 27.55, "a": 11.416}}, {"method": "vdW-DF3-opt2", "program": "VASP 6.6.1", "values": {"volume": 23.86, "a": 10.881}}], "meta-GGAs": [{"method": "LAK", "program": "VASP 6.6.1", "values": {"volume": 24.93, "a": 11.042}}, {"method": "MS2", "program": "VASP 6.6.1", "values": {"volume": 22.98, "a": 10.747}}, {"method": "revTPSS", "program": "VASP 6.6.1", "values": {"volume": 23.26, "a": 10.789}}, {"method": "r²SCAN", "program": "our DFT code", "values": {"volume": 23.58, "a": 10.838}, "vCPU_hours": 1.1, "longest_run": "Our DFT code, r²SCAN single point with band energies (54 atoms, 54 k-points, bands at 19 k-points): 55 s on 16 vCPUs (AMD EPYC)"}, {"method": "r²SCAN", "program": "VASP 6.6.1", "values": {"volume": 23.61, "a": 10.843}}, {"method": "r²SCAN+D3", "program": "our DFT code", "values": {"volume": 23.2, "a": 10.78}, "vCPU_hours": 1.1, "longest_run": "Our DFT code, r²SCAN+D3 single point with band energies (54 atoms, 54 k-points, bands at 19 k-points): 61 s on 16 vCPUs (Intel Xeon)"}, {"method": "r²SCAN+D4", "program": "our DFT code", "values": {"volume": 23.34, "a": 10.801}, "vCPU_hours": 1.1, "longest_run": "Our DFT code, r²SCAN+D4 relaxation (54 atoms, 32 k-points, 4 steps): 60 s on 16 vCPUs (AMD EPYC)"}, {"method": "r²SCAN+rVV10", "program": "our DFT code", "values": {"volume": 23.26, "a": 10.789}, "vCPU_hours": 1.1, "longest_run": "Our DFT code, r²SCAN+rVV10 single point with band energies (54 atoms, 54 k-points, bands at 19 k-points): 46 s on 16 vCPUs (Intel Xeon)"}, {"method": "SCAN", "program": "VASP 6.6.1", "values": {"volume": 23.24, "a": 10.786}}], "hybrid functionals": [{"method": "B3LYP", "program": "our DFT code", "values": {"volume": 25.09, "a": 11.065}, "vCPU_hours": 7.3, "longest_run": "Our DFT code, B3LYP relaxation (54 atoms, 4 k-points, 4 steps): 13 min on 32 vCPUs (AMD EPYC)"}, {"method": "HSE06", "program": "our DFT code", "values": {"volume": 23.65, "a": 10.849}, "vCPU_hours": 3.9, "longest_run": "Our DFT code, HSE06 relaxation (54 atoms, 4 k-points, 3 steps): 4.9 min on 32 vCPUs (AMD EPYC)"}, {"method": "HSE06+D3", "program": "our DFT code", "values": {"volume": 22.56, "a": 10.68}, "vCPU_hours": 14, "longest_run": "Our DFT code, HSE06+D3 relaxation (54 atoms, 4 k-points, 4 steps): 24 min on 32 vCPUs (Intel Xeon)"}, {"method": "HSEsol", "program": "our DFT code", "values": {"volume": 22.9, "a": 10.734}, "vCPU_hours": 7.9, "longest_run": "Our DFT code, HSEsol relaxation (54 atoms, 4 k-points, 4 steps): 14 min on 32 vCPUs (Intel Xeon)"}, {"method": "PBE0", "program": "our DFT code", "values": {"volume": 23.58, "a": 10.839}, "vCPU_hours": 7.0, "longest_run": "Our DFT code, PBE0 relaxation (54 atoms, 4 k-points, 3 steps): 12 min on 32 vCPUs (Intel Xeon)"}, {"method": "r²SCAN0", "program": "our DFT code", "values": {"volume": 23.19, "a": 10.779}, "vCPU_hours": 7.0, "longest_run": "Our DFT code, r²SCAN0 relaxation (54 atoms, 4 k-points, 4 steps): 12 min on 32 vCPUs (AMD EPYC)"}, {"method": "r²SCANh", "program": "our DFT code", "values": {"volume": 23.42, "a": 10.814}, "vCPU_hours": 7.0, "longest_run": "Our DFT code, r²SCANh relaxation (54 atoms, 4 k-points, 3 steps): 12 min on 32 vCPUs (AMD EPYC)"}]}, "without_a_value": [{"methods": ["OFR2 in VASP"], "why": "Our set-up doesn't run it."}]}